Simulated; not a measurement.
{"formula": "NbO", "space_group": "Pm-3m", "property": "pair of antisites", "of": {"defect": "Nb and O on each other's sites", "ends_as": "another defect, in which an exchanged atom lies far from the site that it was given", "charge": 0}, "method": {"name": "r²SCAN supercell, relaxed in a fixed cell", "program": "dft", "known_error": "It wasn't checked against measurement; in seven tests a larger cell changed it by up to 0.34 eV, and may change it by more where the two atoms aren't neighbours or leave their sites."}, "notes": ["Two nearby atoms of unlike elements, from among Nb and O, were exchanged in a supercell of 54 atoms that repeats every 9.4 Å, and all atoms were relaxed in the fixed cell."], "caution": "Some of these results are doubtful; see the notes after them.", "structure": {"cell": {"a": 4.218}, "sites": [["Nb", "3c", 0, 0.5, 0.5], ["O", "3d", 0.5, 0, 0]], "relaxed_in": "r²SCAN", "starting_structure": "a measured one from the Crystallography Open Database"}, "values": {"energy_to_exchange_two_nearby_atoms_eV": 3.61}, "ground_state": {"method": "r²SCAN", "program": "dft", "energy_above_hull_meV_per_atom": 0, "magnetic_order": "none"}, "notes_on_the_results": {"notes": ["The cheapest pair that stays exchanged is Nb–O (3.65 Å), whose exchange takes 3.61 eV.", "The exchanged O ends 2.2 Å and the exchanged Nb ends 2.1 Å from the site that it was given, so the energy is that of what the swap turns into, and not of a plain pair of antisites. The distances that shorten by 0.4 Å or more, to under 3.6 Å, are 1 Nb–Nb from 3.65 to 2.88 Å, 4 Nb–Nb from 4.72 to 3.00 Å, 2 Nb–Nb from 3.65 to 3.05 Å, 8 Nb–O from 2.98 to 2.24 Å, 2 Nb–O from 4.22 to 2.24 Å, 4 O–O from 4.72 to 2.87 Å and 4 more, which may include new bonds. Besides, 1 O and 1 Nb move by 2.1 to 2.2 Å.", "A learned potential (PET-OMat) gave DFT its first guess. It also pushed the atoms around this pair to look for other minima, and the lowest that it reached in that way led DFT to the form that counts. Also relaxed: Nb–O (3.65 Å) from its first guess, 0.25 eV higher. Nb–O (2.11 Å) doesn't count, since on relaxing one of the two atoms goes back to its own site."]}, "run_times": {"this_property": ["The learned potential PET-OMat, relaxations of a supercell with an antisite pair, 2 runs (54 atoms, 1 defect position): 39 s each on 16 vCPUs.", "r²SCAN relaxation in a fixed cell, 4 runs (54 atoms, 3×3×3 k-mesh): from 2.8 min (6 steps) to 11 min (19 steps) on 16 vCPUs (AMD EPYC), summing to 26 min.", "r²SCAN single point, 8 runs: from 12 s (6 atoms, 1,944 k-points) to 5.2 min (54 atoms, 3×3×3 k-mesh, spin-polarised) on 16 vCPUs, summing to 22 min.", "r²SCAN single point (6 atoms, 243 k-points): 13 s on 4 vCPUs (Intel Xeon).", "Together these used 13 vCPU-hours.", "Its runs, timed or not, include those on the perfect crystal."]}}